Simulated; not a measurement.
{"formula": "Fe3Sn2S2", "space_group": "R-3m", "property": "orbital make-up of the electronic states", "method": {"name": "r²SCAN, with Löwdin's projections of the states", "program": "our DFT code", "known_error": "In our tests on 61 crystals, our DFT code and VASP agreed within 0.05 eV on a centre and 1 point on a share nine times in ten, but another choice of orbitals often changes a share by 10 to 60% of itself, and typically moves a centre by 0.1 eV, or by 0.3 for an early metal's d and 0.7 for a metal's p."}, "notes": ["Our DFT code projects the states on free atoms' orbitals, made orthogonal by Löwdin's method, and our own script averages over energy, so counts and shares are approximate.", "A shell's centre is the mean energy of the middle 80% of its filled states, over all its element's atoms, and its marks are the means around their 10% and 90% points. Its count includes its share of the bonds, so a formally empty shell has one too.", "Energies are from the Fermi level, and states are counted down to −12 eV, or −17 for Sn 5s, Sn 5p and S 3p. A shell may have gaps between its marks, so its centre is a mean and needn't be a level. Weight in a distant band can pull a mark far out, and the centre too.", "Densities of states are of both spins, and are converged to about 5%, except beside narrow peaks and in dips. Those at the Fermi level are averaged over about 0.1 eV, so beside a steep edge they take in its tail.", "The rest of the states lies in shells that aren't named, such as most elements' outer s, or in no orbital, as between the atoms. Most metals' empty p shells aren't projected on, so their neighbours' counts and shares take in part of that weight.", "These states are calculated without spin–orbit coupling, which would split Sn 5p.", "The remaining notes are on the crystal's structure and ground state.", "r²SCAN can give a metal moments that are too large, or that the real one lacks, and can choose the wrong order.", "r²SCAN puts the magnetic metals Cr, Fe and Co too low in energy beside many of their compounds, so this crystal's energy above the hull may be too high."], "values": {"filled_shells": {"Fe 3d": {"electrons_per_atom": 6.7, "centre_eV": -3.18, "lower_mark_eV": -5.4, "upper_mark_eV": -1.0}, "Sn 5s": {"electrons_per_atom": 1.7, "centre_eV": -7.78, "lower_mark_eV": -9.5, "upper_mark_eV": -2.7}, "Sn 5p": {"electrons_per_atom": 2.6, "centre_eV": -3.92, "lower_mark_eV": -8.4, "upper_mark_eV": -1.2}, "S 3p": {"electrons_per_atom": 4.6, "centre_eV": -4.84, "lower_mark_eV": -7.4, "upper_mark_eV": -2.0}}, "states_at_the_fermi_level_per_eV_per_atom": 0.45, "mean_states_per_eV_per_atom_in_ranges_from_the_fermi_level": {"−1.5 to 0 eV": 0.51, "−0.3 to 0 eV": 0.26, "0 to 0.3 eV": 0.83, "0 to 1.5 eV": 0.83}, "shares_at_the_fermi_level_percent": {"Fe 3d": 70, "Sn 5p": 13, "S 3p": 9, "Sn 5s": 2, "the rest": 6}, "states_at_the_fermi_level_per_eV_per_atom_of_its_element": {"Fe 3d": 0.73, "Sn 5s": 0.024, "Sn 5p": 0.21, "S 3p": 0.15}}, "structure": {"cell": {"a": 5.5, "c": 13.636}, "sites": [["Fe", "9d", 0.5, 0, 0.5], ["Sn", "3a", 0, 0, 0], ["Sn", "3b", 0, 0, 0.5], ["S", "6c", 0, 0, 0.2839]], "relaxed_in": "r²SCAN", "starting_structure": "a calculated one from the Alexandria database"}, "ground_state": {"method": "r²SCAN", "program": "our DFT code", "energy_above_hull_meV_per_atom": 111, "magnetic_order": "ferromagnetic"}, "notes_on_the_results": {"notes": ["Within 1.5 eV of the Fermi level the density of states, per eV and atom and averaged over about 0.1 eV, is highest (1.19) at +0.80 eV. It stays above half of that from +0.03 to +1.03 eV. Within 1.5 eV of the Fermi level it is lowest (0.15) at −0.35 eV."]}, "run_times": {"this_property": ["Our DFT code, r²SCAN single point with density of states (7 atoms, 8×8×8 k-mesh, 15×15×15 k-mesh for the density of states, spin-polarised): 33 s on 16 vCPUs (AMD EPYC)."]}}